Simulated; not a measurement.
{"material": "amorphous Hf₇₇Ti₁₂Si₁₁ oxide", "family": "optical oxide films and glasses", "design": {"base": "Hf", "second": "Ti", "second_percent": 12, "third": "Si", "third_percent": 11, "fourth": null, "fourth_percent": 0}, "nominal_atomic_percent": {"Hf": 25.67, "O": 66.67, "Si": 3.67, "Ti": 4.0}, "method": "One cell of this glass, which learned potentials quenched from the melt and DFT then relaxed. One cell's values scatter about the glass's. Springs kept the hot anions from pairing. So fast a quench leaves more disorder than a real glass has, and the composition may really crystallise or unmix. VASP then calculated the cells in r²SCAN+rVV10 at one k-point, without spin. A cell counts as relaxed if no force is over 0.15 eV/Å. A learned potential proposes how the ions follow a strain or a field, and directions in which it slides are pinned. That can leave one cell's modulus a fifth too high. The moduli are Voigt's averages, an upper bound. Neighbours are counted within 1.32 times the cation's usual distance to its three nearest anions, and their means are over the cations. The mean bond length averages each kind of bond's median. The formation energy is from the elements' crystals and molecules, whose runs had their own cutoff and k-meshes, with no correction. The electrons' responses are plain r²SCAN's. The spectrum is of independent electrons on a finer mesh, with the empty bands raised by HSE06's shift. Tauc's line is fitted where α is 30,000 to 200,000 per cm, and no gap is given where it ends well below the cells' lowest transitions. The index is at 633 nm, from ε∞ in a finite field, with that spectrum's dispersion.", "check_against_measurements": {"summary": "Against measurements on dense films and bulk glasses of oxides and oxynitrides, this method's mean error, and its root-mean-square error in a change, were: density 1% low and 5% (45 cases); Young's modulus 18% low and 21% (29 cases); index 1% high and 3% (34 cases); dielectric constant κ 3% low and 37% (76 cases); Tauc gap 13% low and 23% (31 cases, and 1 with no value). Over amorphous materials of all sorts, they were 1% high and 2% for 50 bond lengths, and 1% high and 13% for 53 coordination numbers. No formation energy or thermal conductivity was compared.", "properties": {"density": {"bar": "met", "least_change_taken_as_resolved": "12%"}, "Young's modulus": {"bar": "missed, with an error in a change of 21% (23% among films), against a bar of 11% and 64% for predicting no change", "least_change_taken_as_resolved": "26%"}, "refractive index": {"bar": "missed, with an error in a change of 4.1% among films, against a bar of 3.5% and 19% for predicting no change", "least_change_taken_as_resolved": "7%"}, "dielectric constant κ": {"bar": "missed, with an error in a change of 37% (45% among films), against a bar of 15% and 90% for predicting no change", "least_change_taken_as_resolved": "57%"}, "Tauc gap": {"bar": "missed, with an error in a change of 23%, against a bar of 9% and 39% for predicting no change", "least_change_taken_as_resolved": "26%"}, "mean bond length": {"bar": "missed, with an error in a change of 2.7% among films, against a bar of 2% and 22% for predicting no change", "least_change_taken_as_resolved": "4%"}, "mean coordination number": {"bar": "missed, with an error in a change of 13% (15% among films), against a bar of 10% and 69% for predicting no change", "least_change_taken_as_resolved": "17%"}}}, "atoms_in_the_cell": {"Hf": 26, "O": 66, "Si": 3, "Ti": 4}, "density_g_per_cm3": 8.237, "youngs_modulus_gpa": 121.818, "mean_coordination": 6.091, "mean_bond_length_angstrom": 2.066, "formation_energy_ev_per_atom": -3.606, "bulk_modulus_gpa": 124.529, "shear_modulus_gpa": 45.558, "failures": [], "structure_from_the_learned_potential": {"cubic_cell_side_angstrom": 10.647, "positions_angstrom": {"Hf": [[6.648, 3.143, 3.855], [2.137, 7.977, 1.673], [3.977, 6.568, 4.503], [6.348, 1.787, 0.792], [1.574, 4.318, 3.613], [10.565, 10.233, 3.552], [9.858, 7.199, 10.361], [7.051, 10.531, 3.125], [6.972, 6.863, 2.517], [8.593, 2.758, 8.817], [3.835, 2.139, 6.123], [6.609, 5.165, 9.895], [4.36, 10.119, 8.582], [4.209, 4.996, 1.735], [1.228, 1.644, 8.949], [1.713, 4.781, 10.234], [3.272, 0.858, 3.184], [7.097, 8.11, 8.604], [3.603, 6.355, 8.348], [4.937, 9.602, 0.974], [9.128, 10.394, 0.456], [9.171, 5.116, 4.666], [6.091, 4.977, 6.689], [7.3, 0.105, 6.394], [1.493, 9.135, 9.642], [0.496, 2.119, 5.953]], "O": [[2.202, 2.575, 4.734], [6.019, 9.712, 7.457], [0.396, 0.213, 7.144], [8.124, 6.468, 9.391], [2.883, 2.935, 9.657], [0.943, 8.375, 3.267], [3.722, 8.528, 4.808], [3.167, 8.821, 0.152], [9.946, 8.964, 5.104], [0.007, 3.869, 5.129], [0.05, 5.834, 3.409], [5.416, 3.329, 2.17], [5.248, 3.471, 5.477], [3.397, 10.462, 6.691], [2.111, 2.24, 7.205], [10.522, 3.458, 2.291], [6.096, 8.632, 2.442], [2.146, 4.733, 1.609], [3.552, 4.656, 3.656], [3.148, 9.761, 2.27], [4.904, 0.576, 10.366], [1.919, 10.537, 4.504], [9.874, 6.619, 5.908], [7.277, 4.159, 8.179], [10.026, 1.053, 4.702], [3.738, 5.472, 10.325], [7.179, 6.919, 6.626], [0.093, 8.167, 8.526], [8.3, 6.965, 4.013], [10.361, 2.735, 7.913], [5.786, 5.935, 3.822], [8.213, 1.465, 10.301], [4.468, 1.001, 4.702], [4.483, 4.164, 7.903], [7.938, 1.51, 7.527], [5.723, 6.416, 8.598], [6.004, 5.888, 1.032], [7.533, 1.844, 2.465], [8.756, 6.529, 1.368], [1.374, 6.95, 10.643], [1.497, 8.508, 6.118], [5.556, 3.232, 10.083], [8.871, 9.787, 2.561], [7.248, 9.334, 4.843], [2.522, 0.158, 9.202], [3.157, 8.318, 8.361], [8.034, 3.929, 0.198], [0.036, 0.16, 9.731], [0.612, 2.735, 10.603], [7.037, 10.443, 0.987], [3.647, 6.92, 2.37], [5.614, 8.785, 9.796], [5.175, 0.637, 2.281], [7.004, 1.278, 4.772], [4.41, 6.191, 6.41], [8.538, 9.172, 7.186], [10.318, 5.152, 10.562], [10.603, 0.806, 1.778], [1.893, 5.423, 8.379], [1.985, 6.079, 4.905], [8.49, 8.829, 10.002], [7.6, 4.206, 5.469], [4.686, 1.64, 8.008], [8.077, 4.506, 2.965], [0.166, 8.879, 0.68], [2.133, 2.154, 2.133]], "Si": [[0.645, 2.245, 1.51], [2.712, 9.51, 5.58], [4.367, 2.942, 8.977]], "Ti": [[10.515, 9.204, 6.973], [0.578, 7.228, 4.717], [9.215, 4.668, 1.384], [8.244, 7.924, 5.554]]}}, "structure_relaxed_by_dft": {"cubic_cell_side_angstrom": 10.638, "positions_angstrom": {"Hf": [[6.616, 3.145, 3.859], [2.126, 7.964, 1.67], [3.983, 6.561, 4.484], [6.341, 1.78, 0.79], [1.577, 4.315, 3.608], [10.558, 10.225, 3.558], [9.847, 7.196, 10.335], [7.028, 10.523, 3.132], [6.978, 6.832, 2.503], [8.599, 2.768, 8.843], [3.824, 2.118, 6.106], [6.597, 5.163, 9.871], [4.366, 10.118, 8.578], [4.197, 4.987, 1.721], [1.232, 1.634, 8.947], [1.709, 4.787, 10.214], [3.277, 0.866, 3.153], [7.091, 8.112, 8.59], [3.605, 6.352, 8.324], [4.939, 9.57, 0.973], [9.118, 10.374, 0.471], [9.161, 5.108, 4.662], [6.093, 4.972, 6.683], [7.313, 0.117, 6.394], [1.501, 9.133, 9.63], [0.505, 2.122, 5.955]], "O": [[2.203, 2.569, 4.724], [6.027, 9.709, 7.454], [0.412, 0.201, 7.166], [8.112, 6.463, 9.383], [2.873, 2.94, 9.647], [0.942, 8.376, 3.268], [3.731, 8.524, 4.798], [3.163, 8.808, 0.15], [9.937, 8.943, 5.095], [0.009, 3.859, 5.116], [0.038, 5.835, 3.407], [5.391, 3.31, 2.166], [5.233, 3.468, 5.486], [3.406, 10.466, 6.678], [2.116, 2.224, 7.203], [10.506, 3.462, 2.295], [6.102, 8.606, 2.439], [2.121, 4.771, 1.611], [3.553, 4.644, 3.641], [3.115, 9.759, 2.256], [4.91, 0.566, 10.354], [1.921, 10.544, 4.498], [9.868, 6.604, 5.897], [7.279, 4.151, 8.17], [9.994, 1.023, 4.75], [3.723, 5.478, 10.311], [7.175, 6.905, 6.625], [0.08, 8.166, 8.524], [8.276, 6.949, 4.019], [10.35, 2.714, 7.898], [5.785, 5.892, 3.807], [8.22, 1.471, 10.328], [4.474, 0.99, 4.675], [4.5, 4.193, 7.93], [7.917, 1.496, 7.584], [5.719, 6.431, 8.589], [5.989, 5.869, 1.026], [7.511, 1.844, 2.475], [8.753, 6.53, 1.366], [1.369, 6.95, 10.622], [1.503, 8.508, 6.108], [5.552, 3.223, 10.08], [8.86, 9.799, 2.57], [7.247, 9.331, 4.846], [2.531, 0.159, 9.19], [3.152, 8.319, 8.353], [8.025, 3.929, 0.187], [0.046, 0.161, 9.75], [0.591, 2.738, 10.588], [7.032, 10.428, 0.994], [3.658, 6.923, 2.362], [5.607, 8.776, 9.793], [5.168, 0.613, 2.267], [7.001, 1.289, 4.785], [4.407, 6.182, 6.395], [8.536, 9.155, 7.183], [10.302, 5.149, 10.542], [10.613, 0.805, 1.794], [1.884, 5.427, 8.357], [1.996, 6.078, 4.874], [8.481, 8.827, 9.988], [7.588, 4.202, 5.456], [4.682, 1.647, 7.996], [8.056, 4.517, 2.949], [0.157, 8.861, 0.685], [2.137, 2.192, 2.124]], "Si": [[0.641, 2.253, 1.505], [2.72, 9.51, 5.569], [4.364, 2.943, 8.973]], "Ti": [[10.514, 9.19, 6.967], [0.579, 7.218, 4.702], [9.205, 4.665, 1.377], [8.234, 7.919, 5.55]]}}, "run_times": ["melt and quench on the learned potential PET-MAD-S 1.6 (with VASP's single points, to correct its pressure), 6 runs (99 to 102 atoms): 4,108 to 5,275 s each on 4 vCPUs (Intel Xeon).", "r²SCAN+rVV10 relaxation in VASP, 6 runs (99 to 102 atoms): 581 to 3,264 s each on 16 vCPUs (AMD EPYC, Intel Xeon).", "r²SCAN response to a field in VASP, 4 runs (99 to 102 atoms): 1,705 to 1,953 s each on 16 vCPUs (AMD EPYC).", "r²SCAN+rVV10 force constants in VASP, 4 runs (99 to 102 atoms): 926 to 1,167 s each on 16 vCPUs (AMD EPYC).", "r²SCAN+rVV10 elastic constants in VASP, 6 runs (99 to 102 atoms): 1,245 to 1,658 s each on 16 vCPUs (AMD EPYC, Intel Xeon).", "HSE06 levels in VASP, 4 runs (99 to 102 atoms): 288 to 375 s each on 16 vCPUs (AMD EPYC).", "r²SCAN optical spectrum in VASP, 4 runs (99 to 102 atoms): 569 to 1,053 s each on 16 vCPUs (AMD EPYC, Intel Xeon)."]}